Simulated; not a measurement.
{"fragment": "SiClI3", "formula": "SiClI3", "face": "NiSi₂(111)", "about": "Part of a network of reactions for the thermal atomic layer deposition of NiSi2 on itself. The slab was cut from the crystal at rev-vdW-DF2's lattice (a = 5.437 Å), and is 10.9 Å thick, with its lowest 50% of atoms held and Si outermost. In rev-vdW-DF2 it had the lowest surface energy of 18 endings of 9 low-index faces that aren't polar, each in its smallest cell, at chemical potentials midway between those of the film's equilibria with its two neighbouring solids. In rev-vdW-DF2's tests of this slab with Cl, CO and an adatom, a finer k-mesh than the energies' moved an energy of adsorption by up to 0.02 eV (2.5%), a wider cell (where the site was the same) by 0.009 eV (1.1%), and more held layers by 0.01 eV (1.2%), where the percentages are of those energies' mean size.", "method": "Plane-wave PAW DFT. rev-vdW-DF2 made the structures and vibrations, from starts that learned potentials proposed, and r²SCAN+rVV10, optB88-vdW and RPBE are single points on those structures. optB88-vdW is close kin to rev-vdW-DF2, so their agreement shows little, and RPBE has no dispersion, so it binds large fragments too weakly. A star marks what is adsorbed. Each fragment is alone in its cell on a clean face, where a film that grows is crowded and rough. Energies are electronic, with no zero-point energy unless they say so. The slab is Ni36Si72, with its lowest 54 atoms held, in a cell of 1.15 nm² by 30 Å, with a dipole correction. Its k-mesh is 2×2 shifted for structures and 3×3 shifted for energies, which are extrapolated from a Gaussian smearing of 0.2 eV. Each energy had a search for lower electronic states. rev-vdW-DF2's also tested for a magnet, and the other methods have spin only where it found one. Free molecules and solids were relaxed in rev-vdW-DF2 too, in cells and meshes of their own, and each method has one cutoff for them and the slab. Atoms count as bonded within 1.22 times the sum of their covalent radii plus 0.1 Å, and hollows of different stacking aren't told apart. Wavenumbers are with the slab held still, so by the reduced mass the stretch of a bond to one of its atoms is too low, by up to about half where that atom is much the lighter.", "search": "The learned potential PET-MAD relaxed 112 starts, which were made by bringing the free molecule down onto the face, so a form that lies behind a barrier isn't among them. It then tried 96 changes to the lowest. Another learned potential relaxed 144 more starts. DFT relaxed 5 of the proposed structures.", "known_errors": ["Against 9 binding energies of H, O and small molecules on Ru, Rh and Ir, derived from measurements, the mean absolute error was 0.33 eV (29% of the mean size) in rev-vdW-DF2, 0.49 (43%) in r²SCAN+rVV10, 0.33 (29%) in optB88-vdW and 0.29 (25%) in RPBE. In rev-vdW-DF2, all of them were too strong. RPBE's error is mostly that of NH₃ and two alkanes, which it binds too weakly or not at all. In rev-vdW-DF2, 7 differences between them of over 0.2 eV (0.61 on average) were 25% off, and 100% had the right sign. So rev-vdW-DF2 missed our pass mark (0.2 eV and 25%, with differences under 50% off and 85% right in sign). Trends between faces are barely tested. No measured case had a halogen, a precursor or a large ligand, or was on Mo or a compound.", "A random 75 early fragments were searched again, about three times as hard and from another seed. In rev-vdW-DF2 that found a state over 0.1 eV lower (3% of a mean formation energy) in 6 of them, by at most 0.8 eV. The larger ones among them had had about 50 to 65 starts on PET-MAD, where later ones have 112."], "adsorption_energy_eV": {"reaction": "SiClI3(g) → SiClI3*", "rev-vdW-DF2": -0.71, "r²SCAN+rVV10": -0.7, "optB88-vdW": -0.85, "RPBE": 0.34, "range": "1.19 eV, 183% of their mean size (0.15 eV without RPBE)", "signs": "differ, but only by RPBE's"}, "formation_energy_eV": {"reaction": "HCl(g) + SiH4(g) + 3 HI(g) → SiClI3* + 4 H2(g)", "rev-vdW-DF2": -3.46, "r²SCAN+rVV10": -3.56, "optB88-vdW": -3.68, "RPBE": -2.06, "range": "1.62 eV, 51% of their mean size (0.22 eV without RPBE)", "signs": "agree"}, "desorption": {"about": "Whole, by detailed balance with an ideal gas, assuming that every collision sticks with no barrier, on 15 sites a nm². It may react sooner. The adsorbate's atoms vibrate harmonically on a rigid slab, with imaginary modes and those under 50 cm⁻¹ raised to that, which understates the entropy of what is loosely bound.", "°C": [200, 300, 400], "rev-vdW-DF2_zero_point_change_on_adsorbing_eV": 0.01, "free_energy_of_adsorption_at_10_Pa_eV": {"rev-vdW-DF2": [0.65, 0.92, 1.19], "r²SCAN+rVV10": [0.66, 0.93, 1.19], "optB88-vdW": [0.51, 0.78, 1.05]}, "log10_rate_constant_per_s": {"rev-vdW-DF2": [10.6, 11.7, 12.4], "r²SCAN+rVV10": [10.6, 11.7, 12.4], "optB88-vdW": [9.1, 10.4, 11.4], "range": [1.5, 1.3, 1.0]}, "unbound_at_this_structure_or_too_weakly_bound_for_a_rate_in": ["RPBE"]}, "in_rev-vdW-DF2": {"bonded": "no bond to the slab", "bonds_to_the_slab_Å": "none, and the nearest contact is 3.81 Å", "own_bonds_Å": {"Cl1–Si2": 2.06, "Si2–I3": 2.46, "Si2–I4": 2.46, "Si2–I5": 2.46}, "bader_charge_e": -0.02, "bader_charges_e": {"Cl1": -0.71, "Si2": 1.91, "I3": -0.41, "I4": -0.41, "I5": -0.41}, "work_function_eV": {"clean": 4.74, "with_it": 4.73}, "largest_move_of_a_slab_atom_Å": 0.01, "wavenumbers_cm-1": "10 13 14 26 26 27 67 67 105 117 117 196 379 379 536", "poses_and_their_eV_above_it_on_the_structures_mesh": [["no bond to the slab", 0.0], ["no bond to the slab", 0.09]], "structure_Å": "Cl1 0.00 0.00 6.05; Si2 0.00 0.01 4.00; I3 -2.02 1.17 3.19; I4 2.00 1.17 3.18; I5 -0.01 -2.31 3.18"}, "run_times": ["a search for a fragment's poses with the learned potential PET-MAD (113 atoms): 556 s on 16 vCPUs (Intel Xeon).", "relaxations with a learned potential, and not DFT (113 atoms): 19 s on one shared H100.", "rev-vdW-DF2 relaxation of a slab, 6 runs (108 to 113 atoms): 33 to 145 s each on 16 vCPUs (AMD EPYC).", "rev-vdW-DF2 single point on a slab, with a search for lower electronic states, 3 runs (108 to 113 atoms): 26 to 771 s each on 16 vCPUs (AMD EPYC).", "r²SCAN+rVV10 single point on a slab, with a search for lower electronic states, 2 runs (108 to 113 atoms): 154 to 188 s each on 16 vCPUs (AMD EPYC).", "optB88-vdW single point on a slab, with a search for lower electronic states, 2 runs (108 to 113 atoms): 47 to 58 s each on 16 vCPUs (AMD EPYC).", "RPBE single point on a slab, with a search for lower electronic states, 2 runs (108 to 113 atoms): 34 to 72 s each on 16 vCPUs (AMD EPYC, Intel Xeon).", "rev-vdW-DF2 force constants of an adsorbate by finite differences in the DFT code (113 atoms): 1,084 s on 16 vCPUs (Intel Xeon)."]}